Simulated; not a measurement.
{"formula": "Ta2CoAu", "space_group": "P4mm", "property": "magnetic moments under pressure", "method": {"name": "r²SCAN, from cells of slightly less and more volume with the shape and atoms relaxed, at 0 K", "program": "dft", "known_error": "In our tests of r²SCAN on three strongly magnetic metals, the net moment's fall with pressure was within 12% of the measured one in two of them, but three times too small in YFe₂, and in 29 crystals whose d ln m/d ln V was 1 or more, another meta-GGA found no magnetic order in half, and typically differed by a factor of two in the rest."}, "notes": ["The values leave out spin–orbit coupling.", "The remaining notes are on the crystal's structure and ground state.", "r²SCAN puts the magnetic metals Cr, Fe and Co too low in energy beside many of their compounds, so one that has been made can seem unstable, most of all where that element is among its competing phases.", "r²SCAN can give a metal moments that are too large, or that the real one lacks, and can choose the wrong order."], "structure": {"cell": {"a": 3.22, "c": 6.137}, "sites": [["Ta", "1a", 0, 0, 0], ["Ta", "1b", 0.5, 0.5, 0.2916], ["Co", "1a", 0, 0, 0.492], ["Au", "1b", 0.5, 0.5, 0.7444]], "relaxed_in": "r²SCAN", "starting_structure": "a calculated one from the Alexandria database"}, "values": {"log_moment_slope_with_log_volume": 2.4, "hydrostatic_bulk_modulus_GPa": 216}, "ground_state": {"method": "r²SCAN", "program": "dft", "energy_above_hull_meV_per_atom": 106, "magnetic_order": "antiferromagnetic"}, "notes_on_the_results": {"notes": ["With 2% less and more volume (steps of 0.02 in ln V), and the shape and atoms relaxed, in the same magnetic order, the pressure changes by +4.52 and −4.12 GPa, which is a bulk modulus of 216 GPa. Each 1% of volume changes a by 0.32% and c by 0.35%.", "The integral of the spin density's size, which is 0.37 μB per atom, changes by −4.75% when squeezed and by +4.83% when stretched, so d ln m/d ln V is 2.40."]}, "run_times": {"this_property": ["r²SCAN relaxation in a fixed cell, 7 runs (8 atoms, 676 k-points, spin-polarised): from 17 s (1 step) to 40 s (3 steps) on 16 vCPUs (Intel Xeon), summing to 3.1 min."]}}